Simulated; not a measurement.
{"fragment": "Al(CH3)3", "formula": "AlC3H9", "covered_by": "CH3*, 8 in the cell, or 7.5 a nm²", "face": "Rh(211)", "about": "Part of a network of reactions for the thermal atomic layer deposition of Rh on itself. The slab was cut from the crystal at rev-vdW-DF2's lattice (a = 3.811 Å), and is 8.4 Å thick, with its lowest 50% of atoms held. It has (111) terraces three atoms wide, between (100) steps. In rev-vdW-DF2's tests of this slab with Cl, CO and an adatom, a finer k-mesh than the energies' moved an energy of adsorption by up to 0.02 eV (1.3%), a wider cell (where the site was the same) by 0.006 eV (0.4%), and more held layers by 0.03 eV (1.7%), where the percentages are of those energies' mean size. The clean slab has no moment in rev-vdW-DF2, but r²SCAN+rVV10 has a magnetic state that is 2 meV an atom lower, which isn't used.", "method": "Plane-wave PAW DFT in our DFT code. rev-vdW-DF2 made the structures and vibrations, from starts that learned potentials proposed, and r²SCAN+rVV10, optB88-vdW and RPBE are single points on those structures. optB88-vdW is close kin to rev-vdW-DF2, so their agreement shows little. RPBE has no dispersion, so it binds large fragments too weakly, to the slab and to each other. A star marks what is adsorbed. Energies are electronic, with no zero-point energy unless they say so. PET-MAD ran with D3 dispersion. The slab is Rh72, with its lowest 36 atoms held, in a cell of 1.07 nm² by 27.5 Å, with a dipole correction. Its k-mesh is 2×2 shifted for structures and 3×3 for energies, which are extrapolated from a Gaussian smearing of 0.2 eV. Each energy had a search for lower electronic states. rev-vdW-DF2's also tested for a magnet, and the other methods have spin only where it found one. In a bond or a structure the slab's atoms are marked (s) and the layer's (l), and z is from the slab's highest atom under the layer alone. Atoms count as bonded within 1.22 times the sum of their covalent radii plus 0.1 Å, and hollows of different stacking aren't told apart. Wavenumbers are with the slab held still, so by the reduced mass the stretch of a bond to one of its atoms is too low, by up to about half where that atom is much the lighter. The layer is held still too, so the stretch of a heavy atom's bond to one of its light atoms can be several times too low. The layer's copies are spectators, and whatever the equation names is added to them. Every structure has that same count, which stay whole on the slab but are arranged anew, and its energy is taken against the layer alone, as its own search arranged it, which needn't be the lowest way. What is added can squeeze the spectators into the rest of a small cell, which can cost more than on a wide face at this coverage. Only a metal atom that is added, bare or in a complex, may bond to spectators, and not if one of its ligands is their like. Any other bond to one counts as another species, and so as another step. Whether such a layer would form, or last at a process's temperature, isn't tested here.", "the_layer_alone_in_rev-vdW-DF2": {"copies_by_their_bonds": {"C to 1 Rh": 6, "C to 2 Rh; H to 1 Rh": 2}}, "known_errors": ["Against 9 binding energies of H, O and small molecules on Ru, Rh and Ir, derived from measurements, the mean absolute error was 0.33 eV (29% of the mean size) in rev-vdW-DF2, 0.49 (43%) in r²SCAN+rVV10, 0.33 (29%) in optB88-vdW and 0.29 (25%) in RPBE. In rev-vdW-DF2, all of them were too strong. RPBE's error is mostly that of NH₃ and two alkanes, which it binds too weakly or not at all. In rev-vdW-DF2, 7 differences between them of over 0.2 eV (0.61 on average) were 25% off, and 100% had the right sign. So rev-vdW-DF2 missed our pass mark (0.2 eV and 25%, with differences under 50% off and 85% right in sign). Trends between faces are barely tested. No measured case had a halogen, a precursor or a large ligand, or was on Mo or a compound.", "In all 26 whole reactions that were checked against tabulated enthalpies (of metal halides, carbonyls and RuO₄), all four methods put the way from the gaseous precursor to the film too far uphill, by a mean 1.6 to 1.9 eV a molecule (47% to 57% of the mean size). Their spread doesn't show this error, and how it's shared among the steps is unknown.", "That check is of clean faces. Among spectators only two values were checked, water's binding among O on Ru and CO's barrier to burning among O on Rh (with 0.44 of a layer, against the measured 0.5), and the mean absolute error was 0.18 eV (20% of the mean size) in rev-vdW-DF2, 0.33 (37%) in r²SCAN+rVV10, 0.18 (21%) in optB88-vdW and 0.27 (30%) in RPBE. These are too few for a pass.", "A lower arrangement may exist. A fragment that is no step's reactant has seldom had such a start.", "Of 161 random states and tops on covered faces, a search twice as long from another seed found one lower by over 0.1 eV for 29 (18%), by 1.12 eV at most, and only a higher one for 25. It found one for 1 of the 2 that had none.", "In 14 random cases with no spin in the narrower cells, VASP's r²SCAN+rVV10 gave the saddles' heights over their two ends within 0.008 eV of this program's on average (1.0% of their mean size), and 0.04 eV at worst."], "search": "The learned potential PET-MAD relaxed 56 starts, and then 32 changes to the lowest. The starts brought the free molecule down onto the layer or into a hole in it, or took its poses from the clean face, so a lower form may lie behind a barrier. Some were set aside, as it bonded to a spectator (9 starts); it broke up (8 starts). Another learned potential relaxed the lowest again. DFT relaxed 6 of the proposed structures.", "reaction": "Al(CH3)3(g) → Al(CH3)3*", "its_energy_eV": {"covered": {"rev-vdW-DF2": -0.47, "r²SCAN+rVV10": -0.56, "optB88-vdW": -0.62, "RPBE": 0.23, "range": "0.85 eV, 181% of their mean size (0.15 eV without RPBE)", "signs": "differ, but only by RPBE's"}, "clean": {"rev-vdW-DF2": -2.34, "r²SCAN+rVV10": -2.84, "optB88-vdW": -2.24, "RPBE": -0.77}}, "rise_from_the_clean_face_eV": {"rev-vdW-DF2": 1.88, "r²SCAN+rVV10": 2.28, "optB88-vdW": 1.62, "RPBE": 1.0, "range": "1.28 eV, 76% of their mean size (0.66 eV without RPBE)", "signs": "agree"}, "entrance": {"about": "A rough estimate of what it costs to get through the layer. PET-MAD pressed the molecule through the layer onto the slab and lifted it off in several ways, and DFT relaxed only the highest point of the lowest one or two, with the height of its centre held and springs that keep its bonds from stretching far, which can raise it. A point whose layer then moved by over 0.8 Å is passed over, so the easiest way in may be lower. It lay 3.1 Å from the slab. That is no saddle, it includes any rearranging of the layer, and the factor has no entropy. The layer moved by up to 0.7 Å in that relaxation, so a point further in may lie higher.", "above_the_free_molecule_eV": {"rev-vdW-DF2": 0.51, "r²SCAN+rVV10": 0.24, "optB88-vdW": 0.51, "RPBE": 2.14, "range": "1.90 eV, 224% of their mean size (0.27 eV without RPBE)", "signs": "agree"}, "°C": [200, 300, 400], "log10_Boltzmann_factor": {"rev-vdW-DF2": [-5.4, -4.5, -3.8], "r²SCAN+rVV10": [-2.6, -2.1, -1.8], "optB88-vdW": [-5.4, -4.5, -3.8], "RPBE": [-22.8, -18.8, -16.0], "range": [20.2, 16.7, 14.2], "range_without_RPBE": [2.8, 2.4, 2.0]}}, "in_rev-vdW-DF2": {"bonded": "it lies clear of the slab", "bonded_on_the_clean_face": "Al to 4 Rh; C to 1 Rh (×3); H to 1 Rh", "bonds_to_the_slab_Å": "none, and the nearest contact is 4.25 Å", "own_bonds_Å": {"Al1–C2": 1.97, "Al1–C6": 1.97, "Al1–C10": 1.97}, "bader_charge_e": -0.01, "bader_charges_e": {"Al1": 2.25, "C2": -0.71, "C6": -0.71, "C10": -0.72}, "work_function_eV": {"the_layer_alone": 4.63, "with_it": 4.84}, "wavenumbers_cm-1": "35 44 52 59 106 109 124 134 137 172 174 183 509 536 543 566 631 633 684 729 730 1175 1178 1182 1395 1397 1397 1404 1405 1412 2915 2917 2919 2979 2980 2981 3006 3009 3011", "to_the_nearest_spectators_Å": ["H9–H(l) 2.37", "H5–H(l) 2.37", "H11–H(l) 2.45"], "structure_Å": "Al1 0.00 0.00 4.39; C2 -1.86 -0.65 4.49; H3 -2.01 -1.63 4.01; H4 -2.13 -0.77 5.55; H5 -2.58 0.06 4.06; C6 0.33 1.92 4.65; H7 1.24 2.30 4.16; H8 0.48 2.10 5.74; H9 -0.51 2.56 4.35; C10 1.49 -1.27 4.62; H11 2.47 -0.86 4.33; H12 1.55 -1.53 5.69; H13 1.34 -2.22 4.08; H(l) -0.74 3.80 2.35; H(l) -3.73 -0.06 2.00; H(l) 2.90 -1.40 1.98"}, "notes": ["Al(CH3)3* is bound differently on the clean face (Al to 4 Rh; C to 1 Rh (×3); H to 1 Rh), so the two faces' values are of unlike states."], "doubts": ["Some of these results are doubtful; see the notes after them."], "notes_on_the_results": {"doubts": ["In rev-vdW-DF2 2 of 6 starts of Al(CH3)3* didn't stay as they were. The lowest of those bonded to a spectator, or changed or pushed off one, 0.47 eV above the given state.", "On PET-MAD 9 of 56 starts of Al(CH3)3* broke up, so it may split where it reaches the slab, as most of those starts put it in a ready hole in the layer. Its state is only the lowest that stayed whole.", "In rev-vdW-DF2 3 of 5 starts of Al(CH3)3* on the clean face didn't stay as they were. The lowest of those became Al(CH3)* + 2 CH3*, 1.49 eV below the given state, which may be short-lived.", "On PET-MAD 56 of 112 starts of Al(CH3)3* on the clean face broke up, so it may split as it lands. Its state is only the lowest that stayed whole."]}, "run_times": ["a search for a fragment's layers with the learned potential PET-MAD (136 atoms): 6,248 s on 16 vCPUs (AMD EPYC).", "anneals by molecular dynamics, and relaxations with a learned potential, and not DFT (104 atoms): 113 s on one shared H100.", "relaxations with a learned potential, and not DFT, 2 runs (104 to 117 atoms): 2 s each on one shared H100.", "rev-vdW-DF2 relaxation of a slab in our DFT code, 10 runs (104 to 117 atoms): 108 to 1,117 s each on 16 vCPUs (AMD EPYC, Intel Xeon).", "rev-vdW-DF2 single point on a slab in our DFT code, with a search for lower electronic states, 5 runs (104 to 117 atoms): 31 to 732 s each on 16 vCPUs (AMD EPYC, Intel Xeon).", "a search for a fragment's poses with the learned potential PET-MAD (85 atoms): 1,644 s on 16 vCPUs (Intel Xeon).", "a search for a fragment's poses among spectators with the learned potential PET-MAD (117 atoms): 1,317 s on 16 vCPUs (Intel Xeon).", "r²SCAN+rVV10 single point on a slab in our DFT code, with a search for lower electronic states, 3 runs (104 to 117 atoms): 169 to 237 s each on 16 vCPUs (AMD EPYC, Intel Xeon).", "optB88-vdW single point on a slab in our DFT code, with a search for lower electronic states, 3 runs (104 to 117 atoms): 70 to 85 s each on 16 vCPUs (AMD EPYC, Intel Xeon).", "RPBE single point on a slab in our DFT code, with a search for lower electronic states, 3 runs (104 to 117 atoms): 63 to 116 s each on 16 vCPUs (Intel Xeon).", "rev-vdW-DF2 force constants of an adsorbate by finite differences in our DFT code, 3 runs (117 atoms): 449 to 1,258 s each on 16 vCPUs (AMD EPYC, Intel Xeon).", "rev-vdW-DF2 relaxation with a molecule's height held in our DFT code, with the learned potential PET-MAD choosing the steps (117 atoms): 351 s on 16 vCPUs (Intel Xeon)."]}